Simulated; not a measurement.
{"formula": "C12H16O7", "space_group": "P-1", "property": "spin–orbit splittings at the band edges", "method": {"name": "r²SCAN with spin–orbit coupling", "program": "dft", "known_error": "In our tests on 11 semiconductors with no atom heavier than tellurium, r²SCAN's split-off energies were typically 5% under the measured ones (in Carrier and Wei, arXiv:cond-mat/0403409), while its gaps are usually too narrow, and its spin splittings have had only one test against measurement (Sakano et al., arXiv:1205.3005)."}, "notes": ["The bands, and so the gap, were made self-consistent with spin–orbit coupling, with no atom moved.", "The crystal has an inversion, which with time reversal keeps every level twofold, so no band's spins are split.", "Coordinates of k are in the reciprocal axes of the conventional cell.", "The remaining notes are on the crystal's structure and ground state.", "In a crystal of molecules, the gap in r²SCAN+rVV10 was typically 35 to 45% narrower than by G₀W₀ in our tests."], "values": {"r²SCAN_gap_without_the_coupling_eV": 3.78, "r²SCAN_gap_with_the_coupling_eV": 3.78, "valence_top_at": "zone-boundary point k = (0.5, 0, 0.5)", "conduction_bottom_at": "Γ", "valence_spin_splitting_meV": 0, "valence_spin_splitting_coefficient_α_eV_Å": 0, "conduction_spin_splitting_meV": 0, "conduction_spin_splitting_coefficient_α_eV_Å": 0}, "structure": {"cell": {"a": 8.037, "b": 8.669, "c": 10.052, "alpha": 69.32, "beta": 77.13, "gamma": 68.93}, "sites": [["C", "2i", 0.048, 0.2214, 0.0566], ["C", "2i", 0.0502, 0.9236, 0.712], ["C", "2i", 0.0866, 0.7138, 0.0501], ["C", "2i", 0.1422, 0.7251, 0.753], ["C", "2i", 0.1816, 0.647, 0.6321], ["C", "2i", 0.1785, 0.0311, 0.6492], ["C", "2i", 0.2369, 0.2108, 0.9901], ["C", "2i", 0.2683, 0.2313, 0.4414], ["C", "2i", 0.2767, 0.6987, 0.9736], ["C", "2i", 0.3109, 0.6748, 0.3931], ["C", "2i", 0.3106, 0.6674, 0.8307], ["C", "2i", 0.4196, 0.7804, 0.2835], ["H", "2i", 0.0455, 0.041, 0.364], ["H", "2i", 0.0495, 0.8031, 0.1133], ["H", "2i", 0.077, 0.5882, 0.1216], ["H", "2i", 0.1854, 0.6898, 0.3574], ["H", "2i", 0.2388, 0.3366, 0.9145], ["H", "2i", 0.2296, 0.2938, 0.3336], ["H", "2i", 0.2844, 0.1167, 0.9306], ["H", "2i", 0.248, 0.3269, 0.4951], ["H", "2i", 0.3247, 0.1738, 0.0722], ["H", "2i", 0.3035, 0.8221, 0.9474], ["H", "2i", 0.3482, 0.9186, 0.2617], ["H", "2i", 0.3782, 0.5993, 0.0405], ["H", "2i", 0.3855, 0.5371, 0.4253], ["H", "2i", 0.407, 0.1479, 0.4402], ["H", "2i", 0.4434, 0.7481, 0.1841], ["H", "2i", 0.4513, 0.2457, 0.6817], ["O", "2i", 0.0396, 0.0535, 0.1551], ["O", "2i", 0.0073, 0.6675, 0.8548], ["O", "2i", 0.1444, 0.5204, 0.6412], ["O", "2i", 0.1493, 0.1277, 0.5153], ["O", "2i", 0.2647, 0.7362, 0.5183], ["O", "2i", 0.2924, 0.0279, 0.7118], ["O", "2i", 0.4582, 0.6008, 0.7776]], "relaxed_in": "r²SCAN+rVV10", "starting_structure": "a measured one from the Crystallography Open Database"}, "ground_state": {"method": "r²SCAN+rVV10", "program": "dft", "energy_above_hull_meV_per_atom": 227, "magnetic_order": "none"}, "notes_on_the_results": {"notes": ["Without the coupling, neither edge is a threefold level that lies clear of the other bands, so no split-off energy is given.", "The remaining notes are on the crystal's structure and ground state.", "Its volume ends 11% smaller than in the measured structure from which it began. The calculation leaves out thermal and zero-point expansion."]}, "run_times": {"this_property": ["r²SCAN single point, 2 runs (70 atoms): 12 s (18 k-points) and 42 s (80 k-points) on 16 vCPUs (Intel Xeon).", "r²SCAN single point with band energies, 2 runs (70 atoms, 18 k-points): 25 s (bands at 30 k-points) and 42 s (bands at 97 k-points) on 16 vCPUs (Intel Xeon).", "r²SCAN+SOC single point with band energies (70 atoms, 18 k-points, with a search for the band edges over many further k-points): 55 s on 16 vCPUs (Intel Xeon).", "Together these used 47 vCPU-minutes."]}}